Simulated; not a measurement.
{"formula": "MgZnCo4S8", "space_group": "F-43m", "property": "elastic stiffness", "method": {"name": "r²SCAN, from the stresses under strains of about 1% with the atoms relaxed, at 0 K", "program": "dft", "known_error": "In our tests of r²SCAN on semiconductors and insulators without moments, the bulk modulus was typically 6% from the measured one (167 crystals), and the shear modulus 4%, mostly too high (57)."}, "notes": ["The constants are the independent ones, in Voigt's notation.", "The first three moduli are a polycrystal's, as Hill's means of Reuss's and Voigt's bounds, and they give the sound speeds and the Debye temperature. The hydrostatic bulk modulus is a single crystal's, in the limit of zero pressure. The minimum conductivity is Cahill's estimate of what vibrations alone would carry in the same solid fully disordered, at high temperature, and isn't the crystal's.", "An elastically stable crystal can still have unstable vibrations."], "values": {"bulk_modulus_GPa": 111, "shear_modulus_GPa": 53.1, "young_modulus_GPa": 137, "poisson_ratio": 0.29, "elastically_stable": true, "elastic_constants_GPa": {"C11": 162, "C12": 85.8, "C44": 66.2}, "density_g_per_cm3": 4.27, "hydrostatic_bulk_modulus_GPa": 111, "bulk_modulus_bounds_GPa": [111, 111], "shear_modulus_bounds_GPa": [51.2, 55.0], "universal_anisotropy_index": 0.38, "bulk_over_shear_modulus": 2.1, "young_moduli_along_x_y_z_GPa": [103, 103, 103], "linear_compressibilities_along_x_y_z_per_TPa": [2.99, 2.99, 2.99], "longitudinal_sound_speed_km_per_s": 6.53, "transverse_sound_speed_km_per_s": 3.53, "mean_sound_speed_km_per_s": 3.93, "debye_temperature_K": 463, "minimum_lattice_thermal_conductivity_W_per_m_K": 1.2}, "structure": {"cell": {"a": 9.672}, "sites": [["Mg", "4a", 0, 0, 0], ["Zn", "4c", 0.25, 0.25, 0.25], ["Co", "16e", 0.6254, 0.6254, 0.6254], ["S", "16e", 0.3898, 0.3898, 0.3898], ["S", "16e", 0.8576, 0.8576, 0.8576]], "relaxed_in": "r²SCAN", "starting_structure": "a calculated one from the Materials Project"}, "ground_state": {"method": "r²SCAN", "program": "dft", "energy_above_hull_meV_per_atom": 40, "magnetic_order": "none"}, "notes_on_the_results": {"notes": ["The remaining notes are on the crystal's structure and ground state.", "At its size, the gap in r²SCAN is typically 20 to 40% too narrow, by our tests, and can be under half the real one."]}, "run_times": {"this_property": ["r²SCAN relaxation in a fixed cell for the elastic constants, 2 runs (14 atoms, 5×5×5 k-mesh, 4 steps): 14 to 15 s each on 16 vCPUs (AMD EPYC).", "r²SCAN relaxation in a fixed cell for the elastic constants (14 atoms, 5×5×5 k-mesh, 3 steps): 17 s on 4 vCPUs (AMD EPYC).", "Together these used 8.9 vCPU-minutes."]}}